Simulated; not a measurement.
{"formula": "ZnS", "space_group": "P6_3mc", "property": "point defect", "of": {"defect": "P on S's site", "site": ["S", "2b", "1/3", "2/3", 0.2186]}, "method": {"name": "r²SCAN supercell at one k-point, searched from several starting structures in PBEsol, corrected for its size, and set against HSE06's band edges", "program": "VASP 6.6.1, with our DFT code for the band edges and the permittivity, and pydefect 0.10.1 for the correction", "known_error": "Twenty-four acceptors' levels were 0.26 eV from measured ones on average, and mostly too deep, and localised holes were up to 0.8 eV too deep; formation energies were 0.5 eV off for Schottky and Frenkel pairs, nearly all in halides, and a like calculation of neutral oxygen vacancies was 0.8 eV off."}, "notes": ["The remaining notes are on the crystal's structure and ground state.", "The gap in r²SCAN is typically 20 to 30% too narrow, by our tests."], "caution": "Some of these results are doubtful; see the notes after them.", "values": {"host_band_gap_eV": 3.39, "stable_charges": null, "transition_levels": [{"charges": "+1/0", "above_valence_band_eV": null, "below_conduction_band_eV": null}, {"charges": "0/-1", "above_valence_band_eV": 1.09, "below_conduction_band_eV": 2.3, "kind": "hole localised at the defect"}], "formation_energy_with_fermi_level_at_valence_band_top_eV": {"+1": null, "0": 1.22, "-1": 2.31}, "formation_energy_with_fermi_level_in_mid_gap_eV": 0.61, "growth_for_these_energies": {"favours_the_defect": "most", "chemical_potentials_from_elements_at_0_K_eV": {"P": -0.4, "S": -1.77}, "in_equilibrium_with": ["solid ZnP₂ from the Materials Project", "solid Zn₃P₂ from the Materials Project"]}, "unpaired_electrons": {"+1": null, "0": 1, "-1": 0}}, "measured": ["Measured on ZnS (phase not stated): defect level above the valence band 550 meV (for P, acceptor).", "Measured on ZnS (phase not stated): defect level above the valence band 550 meV, or 0.55 eV (for P, acceptor)."], "structure": {"cell": {"a": 3.81, "c": 24.913}, "sites": [["Zn", "2a", 0, 0, 0], ["Zn", "2b", "1/3", "2/3", 0.1249], ["Zn", "2b", "1/3", "2/3", 0.3751], ["Zn", "2b", "1/3", "2/3", 0.75], ["S", "2a", 0, 0, 0.0937], ["S", "2b", "1/3", "2/3", 0.2186], ["S", "2b", "1/3", "2/3", 0.4688], ["S", "2b", "1/3", "2/3", 0.8438]], "relaxed_in": "r²SCAN", "starting_structure": "a measured one from the Crystallography Open Database"}, "ground_state": {"method": "r²SCAN", "program": "our DFT code", "energy_above_hull_meV_per_atom": 0, "magnetic_order": "none"}, "notes_on_the_results": {"notes": ["Charges from +3 to −1 were calculated, in a supercell of 112 atoms whose images lie 10.1 Å apart. There, at one mean-value k-point, away from Γ, VASP relaxed 14 defect structures with PBEsol, and then, with r²SCAN, the best at each charge that the defect held. A relaxation stops, often at its first step in the second functional, once it is predicted to gain under 4 meV more in the first or 8 meV in the second, and that gain is counted. One that runs out of steps may have up to 50 meV left. The size correction (after Kumagai and Oba) uses a static permittivity of 8.5 to 8.6 by axis. Of three sites it is on the one that is lowest at a charge of −1, by 0.01 and 0.03 eV in PBEsol. Its other charges were started only there, and on another site its levels may differ. Of the four sites that S has, only three were calculated.", "Aligned by the mean electrostatic potential, HSE06's valence-band top lies 0.46 eV below r²SCAN's, and its conduction-band bottom 0.20 eV above r²SCAN's, whose gap is 2.72 eV with the supercell's settings. Unless it is said below, a deep level stays put while those edges move, so its depth changes by that edge's shift.", "The level (+1/0) isn't settled, since if the localised hole comes out too deep, it comes out too near the valence band. At the level (0/−1) the hole is localised on and around one P (one with 4 Zn neighbours). Its energy is taken from the orbital that it empties, in the distorted cell with that orbital filled, since r²SCAN would spread it out, and moves with the valence-band top from r²SCAN to HSE06. In our tests holes that spread this far over their neighbours came out 0.2 to 0.3 eV too deep in a cell of the usual size.", "At a charge of −1, it has 4 Zn at 2.26 Å, where S had 4 Zn at 2.33 Å. At a charge of +1, it has 4 Zn at 2.29 to 2.40 Å, where S had 4 Zn at 2.33 Å. At a charge of 0 the defect has the localised hole. 32% of its orbital is on one P, with 21% in all on two Zn and 16% in all on two S nearby. The P's 4 bonds to Zn, of 2.26 Å, lengthen by between 0.03 and 0.14 Å.", "The following capture's numbers are only for information, and aren't settled, since the carrier is loosely trapped, and in GaN such a one's emission came out 0.8 eV too low. At a charge of 0 the defect can capture an electron from the conduction-band bottom, which frees 2.30 eV. The atoms then move, by 2.6 amu^½ Å in mass-weighted distance, and give 0.41 eV to phonons, so the emission peaks at 1.88 eV. Of that relaxation, 0.07 eV is the correction for the cell's size, mostly for the ions' polarisation beyond it. The motion and its forces are only those within the cell. By the forces that set off that motion, the phonons' mean energy is 34 meV, and so the Huang–Rhys factor is 12. That makes the band 0.28 eV wide at half its height in the cold, and 0.37 eV at 300 K. The two states' parabolas cross 2.1 eV up, which is the classical barrier to capture without light. Any error in HSE06's gap passes into these energies.", "This method gives each carrier all of its band edge's move from r²SCAN to HSE06, or none of it, though a carrier may really take a part. Carriers that several atoms near the defect share are given none, which may leave the calculated state too low at a charge of +1. So the energy at a charge of +1 turns on that, and isn't settled. That leaves the list of stable charges and the level (+1/0) unsettled.", "With the Fermi level less than 1.08 eV below the conduction-band bottom its energy is below zero, so it would form until it had pushed the Fermi level back.", "Only the nearest neighbours are listed, so longer bonds may be left out. HSE06 often makes so wide a gap too narrow, by a few tenths of an eV or, in the widest, by over 2 eV, so levels may lie further from one edge or both than is given, and one just inside the true gap may be missed. The edges' error also passes into the formation energies of charged states, and of those with a shallow or localised carrier.", "Another form of this crystal is 1 meV per atom lower, so this one may be unstable to a distortion that this supercell can't hold.", "With two or more holes, this defect may have a lower structure than the search found, since the atoms around it can then bond or move in more ways than were tried. So the values that this is likeliest to change aren't given, and the others are for the structures that were found."]}, "run_times": {"this_property": ["Our DFT code, r²SCAN single point (16 atoms, 36 k-points): 8 s on 4 vCPUs (Intel Xeon 6975P-C).", "Our DFT code, HSE06 single point (16 atoms, 36 k-points): 28 s on 16 vCPUs (AMD EPYC).", "Our DFT code, r²SCAN single point with band energies (16 atoms, 128 k-points, bands at 4 k-points): 19 s on 4 vCPUs (Intel Xeon 6975P-C).", "Our DFT code, r²SCAN DFPT Γ-point phonons, permittivity and Born charges with their ground state (16 atoms, 98 k-points, further k-points of its own for the field's response): 97 s on 16 vCPUs (AMD EPYC).", "pydefect, finite-size charge corrections, 19 runs: 2 to 4 s each on 4 vCPUs, summing to 57 s.", "Its runs, timed or not, include those on the perfect crystal, and any on an element, but not those behind its hull of competing phases."]}}